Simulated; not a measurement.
{"formula": "ScZrMnCo3", "space_group": "R3m", "property": "magnetocrystalline anisotropy and orbital moments", "method": {"name": "r²SCAN with spin–orbit coupling, in the projected form, by second variation, summed by tetrahedra, without the spins' canting", "program": "dft", "known_error": "On 20 ferromagnetic metals in our tests, given their measured structures and orders, it had the measured easy direction for 16 and the anisotropy constant within a factor of two for 10, but another order can reverse its sign. r²SCAN has no unique form for spins that can tilt. On 60 random magnets with small cells, in the DFT code but with smearing, older PAW data and coarser k-meshes, the spin–orbit part in its multicollinear form, which we trust less, differed from the projected form's by a median of 21%, and had the other sign for 6."}, "notes": ["The anisotropy is for 0 K, and includes the dipolar energy. We haven't tested the orbital moments against measurements.", "The remaining notes are on the crystal's structure and ground state.", "r²SCAN puts the magnetic metals Cr, Fe and Co too low in energy beside many of their compounds, so one that has been made can seem unstable, most of all where that element is among its competing phases.", "r²SCAN can give a metal moments that are too large, or that the real one lacks, and can choose the wrong order."], "caution": "Some of these results are doubtful; see the notes after them.", "values": {"anisotropy_constant_MJ_per_m3": 0.081, "anisotropy_energy_meV_per_magnetic_atom": 0.011, "easy_axis": "c", "direction_is_clear_of_the_k_point_error": false, "spin_magnetisation_T": 0.71, "orbital_moments_μB": {"spins along c": {"Sc": -0.012, "Zr": -0.022, "Mn": 0.008, "Co": 0.08}, "spins along a": {"Sc": -0.011, "Zr": -0.02, "Mn": 0.017, "Co": 0.075}}}, "structure": {"cell": {"a": 4.972, "c": 11.98}, "sites": [["Sc", "3a", 0, 0, 0], ["Zr", "3a", 0, 0, 0.2505], ["Mn", "3a", 0, 0, 0.6246], ["Co", "9b", 0.1674, 0.8326, 0.4584]], "relaxed_in": "r²SCAN", "starting_structure": "a calculated one, made by putting other elements into a structure from the Materials Project or the Crystallography Open Database and relaxing it with the learned potential PET-OMat"}, "ground_state": {"method": "r²SCAN", "program": "dft", "energy_above_hull_meV_per_atom": 43, "magnetic_order": "ferrimagnetic"}, "notes_on_the_results": {"notes": ["Spin–orbit coupling is added to the collinear state by second variation. In r²SCAN the spin moments within atomic spheres are Sc −0.47, Zr −0.58, Mn 2.93, Co 1.45 μB. The magnetic atoms are taken to be those of Mn and Co.", "The easy axis comes out as c. Spins at right angles to it, along a, cost 0.0107 meV per magnetic atom more, so K = 0.081 MJ/m³, to within about 0.042 from the k-points and how they are summed. K is too near its error, so which direction is easier isn't settled.", "In meV per magnetic atom, the energy along a less that along c is made of −0.0049 from spin–orbit coupling in second variation with smearing, −0.0042 from removing the smearing and +0.0198 from the dipolar fields between the atoms (without a sample's shape). Half the change in each element's spin–orbit energy is Sc −0.0002, Zr −0.0249, Mn −0.0603, Co +0.0819. That splits what two elements cause together equally between them, and would add up to the first part if second order were exact. The shares leave out what removing the smearing adds, so they are at best a rough guide to which element causes the anisotropy.", "Orbital moments are means over a site's atoms, projected on orthogonalised (Löwdin) atomic orbitals, in second variation, and positive where parallel to the atom's spin.", "The anisotropy field 2|K|/M would be 0.287 T and the hardness 0.45, but no field, magnetic hardness or energy product is given as a value, since K's sign isn't settled.", "The elements' parts nearly cancel, so second variation may be far off a self-consistent result.", "The dipolar part is summed over the spin density of the run without spin–orbit coupling. It leaves out each atom's field on itself, taking an atom to be all the points that lie nearest to it. With touching spheres as the atoms, it would be +0.0195 meV per magnetic atom, in place of +0.0198.", "In its projected form, r²SCAN sees the spin density only along the direction that is being tested, so a tilt of the spins away from that direction has no exchange field. Symmetry lets the spins cant when they lie along some of these directions. The projected form leaves out the energy of that canting, which can exceed the whole anisotropy, and reverse its sign.", "The finest k-mesh has 4,096 points. The directions' energies are summed on it by tetrahedra, which have no smearing but converge more slowly with the k-mesh. The density, the spin and orbital moments and the elements' shares have a Gaussian smearing of 0.1 eV. The PAW data and the cutoff, of 561 eV, are the defaults of the DFT code."]}, "run_times": {"this_property": ["r²SCAN single point (6 atoms, 8×8×8 k-mesh, spin-polarised): 72 s on 4 vCPUs (Intel Xeon).", "NumPy and SciPy, dipolar sum over the spin density: 10 s on 4 vCPUs (Intel Xeon).", "r²SCAN single point with force-theorem magnetic anisotropy, continued from the converged state (6 atoms, 8×8×8 k-mesh, 16×16×16 k-mesh for the non-self-consistent bands, spin-polarised): 8.8 min on 4 vCPUs (Intel Xeon).", "Together these used 41 vCPU-minutes."]}}